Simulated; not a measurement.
{"formula": "Rb3OI", "space_group": "P6_3/mmc", "property": "effective masses", "method": {"name": "r²SCAN+rVV10 without spin–orbit coupling or phonons, as the bare bands' conductivity masses, averaged over each edge's carriers at 300 K", "program": "The DFT code and BoltzTraP2 26.3.1"}, "notes": ["A carrier's mass is the harmonic mean over directions.", "The distance to the next band is the least at one k-point, among the states within 0.1 eV of the edge.", "A density-of-states mass gives the effective density of states at 300 K, and can lie under the conductivity mass where a band isn't parabolic."], "caution": "Some of these results are doubtful; see the notes after them.", "structure": {"cell": {"a": 7.791, "c": 19.531}, "sites": [["Rb", "6h", 0.4833, 0.9666, 0.25], ["Rb", "12k", 0.166, 0.332, 0.0812], ["O", "2a", 0, 0, 0], ["O", "4f", "1/3", "2/3", 0.1599], ["I", "2b", 0, 0, 0.25], ["I", "4f", "1/3", "2/3", 0.5854]], "relaxed_in": "r²SCAN+rVV10", "starting_structure": "a calculated one from the Materials Project"}, "values": {"electron_mass_mₑ": 0.35, "electron_masses_by_direction_mₑ": {"in the ab plane": 0.35, "along c": 0.33}, "electron_density_of_states_mass_mₑ": 0.34, "effective_density_of_conduction_states_at_300_K_per_cm3": 5e+18, "conduction_bottom_at": "Γ", "distance_to_the_next_conduction_band_eV": 0.43, "hole_mass_mₑ": 6.2, "hole_masses_by_direction_mₑ": {"in the ab plane": 7.1, "along c": 4.9}, "hole_density_of_states_mass_mₑ": 4.6, "effective_density_of_valence_states_at_300_K_per_cm3": 2.5e+20, "valence_top_at": "Γ", "distance_to_the_next_valence_band_eV": 0.0}, "ground_state": {"method": "r²SCAN+rVV10", "program": "dft", "energy_above_hull_meV_per_atom": 0, "magnetic_order": "none"}, "notes_on_the_results": {"notes": ["The gap of these bands, 1.08 eV, is well under HSE06's with spin–orbit coupling, 1.87, so their edges may be other states than the real ones, or have other shapes.", "The remaining notes are on the crystal's structure and ground state.", "At its size, the gap in r²SCAN+rVV10 is typically 20 to 40% too narrow, by our tests, and can be under half the real one."], "on_the_method": {"known_error": "We have no test on bands as narrow as its holes', whose masses depend strongly on the functional, and whose real carriers often hop as small polarons."}}, "run_times": {"this_property": ["r²SCAN+rVV10 single point with band energies, 6 runs (30 atoms, 18 k-points): from 17 s (bands at 12 k-points) to 2.4 min (bands at 320 k-points) on 16 vCPUs (AMD EPYC), summing to 5.7 min.", "BoltzTraP2, band interpolation and Boltzmann transport (30 atoms, 10 bands, 75 irreducible k-points): 10 s on 4 vCPUs (AMD EPYC).", "Together these used 92 vCPU-minutes."]}}